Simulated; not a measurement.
{"formula": "Cs2LiFeH6", "space_group": "P-3m1", "property": "effective masses", "method": {"name": "r²SCAN without spin–orbit coupling or phonons, as the bare bands' conductivity masses, averaged over each edge's carriers at 300 K", "program": "The DFT code and BoltzTraP2 26.3.1"}, "notes": ["A carrier's mass is the harmonic mean over directions.", "The distance to the next band is the least at one k-point, among the states within 0.1 eV of the edge.", "The masses are averaged over magnetic domains.", "The moments are held in their order, which a real crystal may have lost at 300 K. Another order, even of nearly the same energy, can halve or double a heavy mass.", "Values are capped at 50 mₑ. A heavier mass is only rough, and the interpolation's noise can make it far too light.", "The remaining notes are on the crystal's structure and ground state.", "r²SCAN can choose the wrong magnetic order, or give one to a crystal that really has none."], "caution": "Some of these results are doubtful; see the notes after them.", "structure": {"cell": {"a": 6.173, "c": 4.833}, "sites": [["Cs", "2d", "1/3", "2/3", 0.2396], ["Li", "1a", 0, 0, 0], ["Fe", "1b", 0, 0, 0.5], ["H", "6i", 0.1211, 0.8789, 0.6992]], "relaxed_in": "r²SCAN", "starting_structure": "a calculated one, made by putting other elements into a structure from the Materials Project or the Crystallography Open Database and relaxing it with the learned potential PET-OMat"}, "values": {"electron_mass_mₑ": 5.4, "electron_masses_by_direction_mₑ": {"in the ab plane": 4.5, "along c": 8.9}, "electron_density_of_states_mass_mₑ": 7.4, "effective_density_of_conduction_states_at_300_K_per_cm3": 5e+20, "distance_to_the_next_conduction_band_of_its_spin_eV": 0.58, "hole_mass_mₑ": "over 50", "hole_masses_by_direction_mₑ": {"in the ab plane": "over 50", "along c": "over 50"}, "hole_density_of_states_mass_mₑ": 25, "effective_density_of_valence_states_at_300_K_per_cm3": 3.1e+21, "distance_to_the_next_valence_band_of_its_spin_eV": 0.16}, "ground_state": {"method": "r²SCAN", "program": "dft", "energy_above_hull_meV_per_atom": 0, "magnetic_order": "antiferromagnetic"}, "notes_on_the_results": {"notes": ["Holes: 78 mₑ in the ab plane and 130 along c, with a harmonic mean of 89. Their density-of-states mass, with all bands and valleys, is 25.0 mₑ. At the edge's own wavevector, the next band of its spin lies 0.22 eV lower. Among the states within 0.1 eV of the edge, that vertical distance falls to about 0.16 eV.", "The gap of these bands, 1.30 eV, is well under HSE06's, 3.46, but HSE06 can overstate the gaps of such compounds, so either may be the nearer.", "The magnetic cell is twice as large as the crystal's primitive cell. That folds the bands, so the next band can be the same one, brought from another wavevector.", "The remaining notes are on the crystal's structure and ground state.", "In its magnetic order, a distortion strains the crystal by up to 0.3% and shifts atoms by up to 0.03 Å, which is averaged out in the structure that is given.", "Without a U, the gap in r²SCAN of a compound with moments on an open d shell can be several times too narrow."], "on_the_method": {"known_error": "We have no test on magnets or on bands as narrow as its electrons' and holes', whose masses depend strongly on the functional, and whose real carriers often hop as small polarons."}}, "run_times": {"this_property": ["r²SCAN single point with band energies, 5 runs (20 atoms, 144 k-points, spin-polarised): from 15 s (bands at 55 k-points) to 44 s (bands at 320 k-points) on 16 vCPUs (AMD EPYC), summing to 2.5 min.", "BoltzTraP2, band interpolation and Boltzmann transport (20 atoms, 6 bands, 280 irreducible k-points): 4 s on 4 vCPUs (Intel Xeon).", "Together these used 40 vCPU-minutes."]}}